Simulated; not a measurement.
{"formula": "Sr2CrTaO6", "space_group": "I4/m", "property": "effective masses", "method": {"name": "r²SCAN+U without spin–orbit coupling or phonons, as the bare bands' conductivity masses, averaged over each edge's carriers at 300 K", "program": "The DFT code and BoltzTraP2 26.3.1"}, "notes": ["A carrier's mass is the harmonic mean over directions.", "The distance to the next band is the least at one k-point, among the states within 0.1 eV of the edge.", "The moments are held in their order, which a real crystal may have lost at 300 K. Another order, even of nearly the same energy, can halve or double a heavy mass.", "Values are capped at 50 mₑ. A heavier mass is only rough, and the interpolation's noise can make it far too light.", "These masses can depend strongly on the U, and with the same U two codes differed by a quarter in one of our tests. Real carriers in such a crystal may hop as small polarons, which are left out.", "The remaining notes are on the crystal's structure and ground state.", "In our tests on oxides, the gap in r²SCAN with a U missed measured ones by 0.5 eV on average, and was about as often too wide as too narrow.", "r²SCAN+U can choose the wrong magnetic order, or give one to a crystal that really has none."], "caution": "Some of these results are doubtful; see the notes after them.", "values": {"electron_mass_mₑ": 0.69, "electron_masses_by_direction_mₑ": {"in the ab plane": 0.46, "along c": "over 50"}, "electron_density_of_states_mass_mₑ": 1.8, "effective_density_of_conduction_states_at_300_K_per_cm3": 6.1e+19, "distance_to_the_next_conduction_band_of_its_spin_eV": 0.22, "hole_mass_mₑ": 3.1, "hole_masses_by_direction_mₑ": {"in the ab plane": 2.1, "along c": "over 50"}, "hole_density_of_states_mass_mₑ": 4.9, "effective_density_of_valence_states_at_300_K_per_cm3": 2.7e+20, "distance_to_the_next_valence_band_of_its_spin_eV": 0.27}, "structure": {"cell": {"a": 5.565, "c": 7.92}, "sites": [["Sr", "4d", 0, 0.5, 0.25], ["Cr", "2a", 0, 0, 0], ["Ta", "2b", 0, 0, 0.5], ["O", "4e", 0, 0, 0.2502], ["O", "8h", 0.223, 0.2774, 0]], "relaxed_in": "r²SCAN+U (U = 1 eV on Cr)", "starting_structure": "a calculated one from the Alexandria database"}, "ground_state": {"method": "r²SCAN+U", "program": "dft", "energy_above_hull_meV_per_atom": 0, "magnetic_order": "antiferromagnetic"}, "notes_on_the_results": {"notes": ["Electrons: 0.46 mₑ in the ab plane and 34000 along c, with a harmonic mean of 0.69. Their density-of-states mass, with all bands and valleys, is 1.81 mₑ. At the edge's own wavevector, the next band of its spin lies 0.26 eV higher. Among the states within 0.1 eV of the edge, that vertical distance falls to about 0.22 eV.", "Holes: 2.07 mₑ in the ab plane and 820 along c, with a harmonic mean of 3.10. Their density-of-states mass, with all bands and valleys, is 4.85 mₑ. At the edge's own wavevector, the next band of its spin lies 0.59 eV lower. Among the states within 0.1 eV of the edge, that vertical distance falls to about 0.27 eV.", "The magnetic cell is twice as large as the crystal's primitive cell. That folds the bands, so the next band can be the same one, brought from another wavevector.", "The remaining notes are on the crystal's structure and ground state.", "The crystal's relaxation began in space group P2_1/c with 20 atoms in the primitive cell, and ended within 0.03 Å of the higher symmetry of space group I4/m."], "on_the_method": {"known_error": "We have no test on magnets or on bands as narrow as its holes', whose masses depend strongly on the functional and the U, and whose real carriers often hop as small polarons."}}, "run_times": {"this_property": ["r²SCAN+U single point with band energies, 6 runs (20 atoms, 150 k-points, spin-polarised): from 21 s (bands at 1 k-point) to 58 s (bands at 320 k-points) on 16 vCPUs (AMD EPYC), summing to 3.8 min.", "BoltzTraP2, band interpolation and Boltzmann transport (20 atoms, 10 bands, 642 irreducible k-points): 10 s on 4 vCPUs (AMD EPYC).", "Together these used 61 vCPU-minutes."]}}